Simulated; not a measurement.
{"formula": "HfZrCuZn", "space_group": "P4mm", "property": "relaxed structure and formation energy", "method": {"name": "r²SCAN", "program": "dft", "known_error": "On alloys and other crystals with few anions or none in our tests, it missed measured formation enthalpies by 0.05 eV per atom and volumes by 1.5% on average. Its competing phases and elements may have used any of our builds. Put on one zero, their energies agreed within 0.13 meV per atom in nine of ten, but about one magnetic run in fifty ended in another state."}, "notes": ["A learned potential took the relaxation's first steps, and DFT finished it. No distortion of lower symmetry was looked for, except any that an order of spins or orbitals brings, so the crystal may be unstable against one.", "The values with spin–orbit coupling rest on a further run, with no atom moved and the spins started along c. All the others leave it out.", "The hull is built from a list of measured and predicted phases of these elements, in the same method. Most of those were relaxed by a learned potential and then loosely by DFT, which in a few left the potential's cell as it was.", "In our tests the cohesive energies of 22 transition metals missed by 0.4 eV per atom on average, and a compound carries its elements' errors in proportion.", "The states at the Fermi level are averaged over about 0.1 eV.", "The formation energy is relative to hcp Hf, ω-Zr (lower in r²SCAN than its usual form), fcc Cu and hcp Zn.", "Our list of phases has no other structure of this formula, so none was compared."], "caution": "Some of these results are doubtful; see the notes after them.", "values": {"formation_energy_eV_per_atom": -0.18, "energy_above_hull_meV_per_atom": 70, "cohesive_energy_eV_per_atom": 4.53, "band_gap_eV": 0.0, "states_at_fermi_level_per_eV_per_atom": 0.71, "unenhanced_sommerfeld_coefficient_mJ_per_K2_per_mol_of_atoms": 1.68, "density_g_per_cm3": 9.41, "volume_Å3_per_atom": 17.58, "magnetic_order": "ferromagnetic", "kind_of_order_is_decided_in_this_method": true, "net_moment_μB_per_formula_unit": 0.81, "formation_energy_with_spin_orbit_eV_per_atom": -0.182, "band_gap_with_spin_orbit_eV": 0.0, "states_at_fermi_level_with_spin_orbit_per_eV_per_atom": 0.72, "dimensions_of_bonding": 3, "is_polar": true, "nearest_neighbours_Å": {"Hf–Cu": 2.74, "Hf–Zn": 2.84, "Zr–Zn": 2.89}, "neighbours": {"Hf": "4 Cu at 2.74 Å, 4 Zn at 2.84 Å, 2 Zr at 3.24 and 3.42 Å and 4 Hf at 3.25 Å", "Zr": "4 Zn at 2.89 Å, 4 Cu at 2.89 Å, 2 Hf at 3.24 and 3.42 Å and 4 Zr at 3.25 Å", "Cu": "4 Hf at 2.74 Å, 4 Zr at 2.89 Å, 1 Zn at 3.15 Å and 4 Cu at 3.25 Å", "Zn": "4 Hf at 2.84 Å, 4 Zr at 2.89 Å, 1 Cu at 3.15 Å and 4 Zn at 3.25 Å"}, "lowest_mixture_of_other_formulas": [{"formula": "ZrZn", "space_group": "Pm-3m", "share_of_atoms": 0.5, "formation_energy_eV_per_atom": -0.322, "structure_is_from": "the Materials Project"}, {"formula": "Hf7Cu10", "space_group": "Cmce", "share_of_atoms": 0.327, "formation_energy_eV_per_atom": -0.19, "structure_is_from": "the Materials Project"}, {"formula": "Hf2Cu", "space_group": "I4/mmm", "share_of_atoms": 0.173, "formation_energy_eV_per_atom": -0.153, "structure_is_from": "the Materials Project"}], "energy_above_that_mixture_meV_per_atom": 70}, "structure": {"cell": {"a": 3.249, "c": 6.662}, "sites": [["Hf", "1a", 0, 0, 0], ["Zr", "1a", 0, 0, 0.4866], ["Cu", "1b", 0.5, 0.5, 0.223], ["Zn", "1b", 0.5, 0.5, 0.7498]], "relaxed_in": "r²SCAN", "before_relaxation": {"source": "a calculated one from the Alexandria database", "space_group": "P4mm", "cell": {"a": 3.237, "c": 6.808}, "sites": [["Hf", "1a", 0, 0, 0], ["Zr", "1a", 0, 0, 0.4892], ["Cu", "1b", 0.5, 0.5, 0.226], ["Zn", "1b", 0.5, 0.5, 0.7493]]}}, "notes_on_the_results": {"notes": ["DFT often gives a metal weak moments that the real one lacks, so this one's may not be real."]}, "run_times": {"relaxation_and_ground_state": ["The learned potential PET-MAD, first guess at the structure, which DFT may not use (4 atoms): 11 s on 4 vCPUs (AMD EPYC).", "r²SCAN single point, 16 runs: from 8 s (4 atoms, 432 k-points, light settings) to 81 s (8 atoms, 256 k-points, spin-polarised, light settings) on 4 vCPUs, summing to 9.8 min.", "r²SCAN single point, 3 runs (8 atoms, 1,536 k-points, spin-polarised): 39 to 80 s each on 16 vCPUs (AMD EPYC), summing to 2.6 min.", "r²SCAN relaxation (4 atoms, 512 k-points, spin-polarised, 8 steps): 69 s on 4 vCPUs (AMD EPYC).", "r²SCAN relaxation, 2 runs (4 atoms, spin-polarised, 6 steps): 38 s (3,072 k-points) and 39 s (2,800 k-points) on 16 vCPUs (AMD EPYC).", "r²SCAN single point with band energies (8 atoms, 1,536 k-points, bands at 270 k-points, spin-polarised): 1.9 min on 16 vCPUs (AMD EPYC).", "r²SCAN single point with density of states (8 atoms, 225 k-points, 1,800-point k-mesh for the density of states, spin-polarised): 34 s on 16 vCPUs (AMD EPYC).", "r²SCAN+SOC single point with density of states (8 atoms, 225 k-points, 1,800-point k-mesh for the density of states): 4.9 min on 16 vCPUs (AMD EPYC).", "Together these used 3.8 vCPU-hours."]}}